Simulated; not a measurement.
{"formula": "CaEu2TaO6", "space_group": "P2_1/c", "property": "orbital make-up of the electronic states", "method": {"name": "r²SCAN, with Löwdin's projections of the states", "program": "our DFT code", "known_error": "In our tests on 61 crystals, our DFT code and VASP agreed within 0.05 eV on a centre and 1 point on a share nine times in ten, but another choice of orbitals often changes a share by 10 to 60% of itself, and typically moves a centre by 0.1 eV, or by 0.3 for an early metal's d and 0.7 for a metal's p."}, "notes": ["Our DFT code projects the states on free atoms' orbitals, made orthogonal by Löwdin's method, and our own script averages over energy, so counts and shares are approximate.", "A shell's centre is the mean energy of the middle 80% of its filled states, over all its element's atoms, and its marks are the means around their 10% and 90% points. Its count includes its share of the bonds, so a formally empty shell has one too.", "What a shell has below the lowest energy that is counted, as in the 2s bands of N, O and F, is left out, so its count can be short.", "Energies are from the Fermi level, and states are counted down to −12 eV. A shell may have gaps between its marks, so its centre is a mean and needn't be a level. Weight in a distant band can pull a mark far out, and the centre too.", "Densities of states are of both spins, and are converged to about 5%, except beside narrow peaks and in dips. Those at the Fermi level are averaged over about 0.1 eV, so beside a steep edge they take in its tail.", "The rest of the states lies in shells that aren't named, such as most elements' outer s, or in no orbital, as between the atoms. Most metals' empty p shells aren't projected on, so their neighbours' counts and shares take in part of that weight.", "The empty d shell of Ca is projected on for the shares, and not for the counts.", "The d shells of Ca and Eu are wide enough to take in part of the neighbours' states, so their weight in the filled states and at the Fermi level can be too high.", "These states are calculated without spin–orbit coupling, which would split Eu 4f and Ta 5d.", "The remaining notes are on the crystal's structure and ground state.", "r²SCAN can make the volume of a compound of divalent Eu 5% too small. It also binds trivalent Eu too weakly, by about 0.6 eV for each Eu atom beyond its usual error, in our test against measurement.", "r²SCAN can choose the wrong magnetic order in a metal."], "caution": "The crystal's structure or ground state is in some doubt; see the notes after the results.", "values": {"filled_shells": {"Eu 5d": {"electrons_per_atom": 1.0, "centre_eV": -4.42, "lower_mark_eV": -5.8, "upper_mark_eV": -3.0}, "Eu 4f": {"electrons_per_atom": 6.5, "centre_eV": -0.69, "lower_mark_eV": -1.1, "upper_mark_eV": -0.3}, "Ta 5d": {"electrons_per_atom": 2.3, "centre_eV": -5.48, "lower_mark_eV": -5.9, "upper_mark_eV": -4.7}, "O 2p": {"electrons_per_atom": 5.0, "centre_eV": -3.96, "lower_mark_eV": -5.7, "upper_mark_eV": -2.7}}, "states_at_the_fermi_level_per_eV_per_atom": 1.04, "mean_states_per_eV_per_atom_in_ranges_from_the_fermi_level": {"−1.5 to 0 eV": 0.87, "−0.3 to 0 eV": 0.33, "0 to 0.3 eV": 0.33, "0 to 1.5 eV": 0.067}, "shares_at_the_fermi_level_percent": {"Eu 4f": 96, "O 2p": 3, "the rest": 1}, "states_at_the_fermi_level_per_eV_per_atom_of_its_element": {"Ca 3d": 0.011, "Eu 5d": 0.018, "Eu 4f": 4.97, "Ta 5d": 0.021, "O 2p": 0.051}}, "structure": {"cell": {"a": 5.661, "b": 5.919, "c": 9.897, "beta": 124.55}, "sites": [["Ca", "2a", 0, 0, 0], ["Eu", "4e", 0.2319, 0.0555, 0.7456], ["Ta", "2d", 0.5, 0, 0.5], ["O", "4e", 0.1615, 0.1781, 0.449], ["O", "4e", 0.2604, 0.7189, 0.4331], ["O", "4e", 0.3832, 0.0499, 0.27]], "relaxed_in": "r²SCAN", "starting_structure": "a guess, made by putting other elements into another crystal's structure, and relaxing or resizing it with learned potentials"}, "ground_state": {"method": "r²SCAN", "program": "our DFT code", "energy_above_hull_meV_per_atom": 0, "magnetic_order": "antiferromagnetic", "kind_of_order_is_decided_in_this_method": false}, "notes_on_the_results": {"notes": ["Within 1.5 eV of the Fermi level the density of states, per eV and atom and averaged over about 0.1 eV, is highest (2.99) at −0.50 eV. It stays above half of that from −0.58 to −0.43 eV. Within 1.5 eV of the Fermi level it is lowest (0.000) at +1.25 eV.", "The remaining notes are on the crystal's structure and ground state.", "Its Eu has a moment of about 6 μB, which marks it as trivalent, or nearly so. The real trivalent ion has no moment in its ground state, since its orbital moment, which is left out here, cancels its spin. r²SCAN also puts its one empty majority-spin 4f level at or just above the Fermi level, which closes any real gap or makes it far too narrow.", "The magnetic order is undecided, since the lowest states are too close to rank with confidence.", "r²SCAN puts europium's filled 4f states too high, which often closes a gap. In that functional the crystal's electrons nearly fill whole bands, so the real one may well be a semiconductor."]}, "run_times": {"this_property": ["Our DFT code, r²SCAN single point with density of states, 2 runs (20 atoms, 210 k-points, 1,056-point k-mesh for the density of states, spin-polarised): 6.5 to 7.0 min each on 16 vCPUs (AMD EPYC).", "Of these, the runs added for the analysis of the shells (methods run: r²SCAN) used 1.9 vCPU-hours.", "Of these, the runs added for the analysis of the Fermi level (methods run: r²SCAN) used 1.7 vCPU-hours.", "A calculation may also rest on runs that weren't added for it."]}}